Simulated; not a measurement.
{"material": "HfO2 with Y on 6.25% of the cation sites and compensating vacancies on 1.56% of the O sites, as a (111) film at +2% biaxial strain", "series": ["Fluorite oxides with 2 Y on cation sites and 1 anion vacancy, in a cell of 32 formula units, as a (111) film at +2% strain: the host changes", "HfO2 with 2 X on cation sites and 1 anion vacancy, in a cell of 32 formula units, as a (111) film at +2% strain: the element X changes", "HfO2 with 2 Y on cation sites and 1 anion vacancy, in a cell of 32 formula units, as a (111) film: the strain changes", "HfO2 with 2n Y on cation sites and n anion vacancies, in a cell of 32 formula units, as a (111) film at +2% strain: the number n changes"], "method": "Plane-wave PAW DFT in our DFT code, with static nuclei, in a neutral periodic cell of 32 formula units, Hf30Y2O63. Structures were searched with the learned potential PET-MAD, which also proposed the steps, and relaxed on r²SCAN+rVV10's forces at the k-point (¼, ¼, ¼). Values in r²SCAN, PBEsol and LDA are each relaxed again in that functional, on its own lattice, and HSE06's are single points on the r²SCAN+rVV10 structures. Energies, gaps and charges are taken on four k-points that include Γ, after a search for lower electronic states, which also tries spin in the main method, and in the others if the gap is narrow. A gap is between the last filled and the first empty level there, a defect's included. The smooth cutoff is centred at 570 eV, or 510 eV in HSE06. The film is a bulk cell with no surfaces, whose plane is held at this strain from the same composition's stress-free polar phase (positive is tensile). It can stretch and shear out of that plane. The polar phase's long axis is a, its polar and spacer layers alternate along b, and its polar axis is c. Space groups are those of the pure oxides. The starting state was tested for a plateau by relaxing its atoms further, towards 0.001 eV/Å, and then its cell if they moved, and any fall of over 0.5 meV per formula unit was kept. The reversed states and any minimum on a route weren't tested so. The cations are in one fixed quasi-random arrangement. Coordinations are Hoppe's effective ones, with their weighted bond lengths. The dopants' and vacancies' sites aren't searched again in the reversed state, so it can differ in energy. Uniform reversal is a climbing elastic band on which the rows of anions along c are held in step, as is the ions' net shift along a and b. The atoms are otherwise free. A barrier is its top over the starting state. That top wasn't tested for a second unstable direction, so a lower way may lie beside it. The polarisation is half the charge that a reversal moves along c, by Berry phases. Those phases, and the images' and the reversed state's energies, are at (¼, ¼, ¼). The steepest slope is the field along c at which the band's own path would run downhill throughout. Nothing is relaxed in a field, so it only estimates the intrinsic coercive field. Real films switch by nuclei and moving walls, at lower fields. The free path holds no atoms, and its barrier depends on the cell's size. It was searched with PET-MAD, on which its way between the saddles rests. The other methods have only the saddle that is highest in the main one.", "known_errors": ["The checks against measurements give mean differences, for r²SCAN+rVV10 unless another method is named. Our marks were set beforehand. A value's is in brackets, and changes between compositions or stresses have to be within 50% of their size, with 80% going the right way.", "The polarisation by the tetragonal route, against spontaneous ones inferred from Y-doped HfO2 films: 12% off on 3 values (mark 20%). This met our marks.", "That polarisation, against √3 times the remanent one of (111) HfO2 films with Ce, Y or Zr: 2.1 times as large on 5 values (mark 20%); the changes are 46% off; 2 of 2 go the right way. This missed our marks. A remanent value counts only the part of a film that is polar and switches.", "The steepest slope of a uniform reversal's energy against its polarisation, on the route where it's least, against the coercive fields along c of (111) HfO2 films with Ce, Y or Zr: 7.7 times as large on 5 values (mark 50%). This missed our marks. Films switch by nuclei and moving walls.", "Barriers have no measured values. Other dopants weren't checked, nor the effects of vacancies or strain.", "VASP's r²SCAN+rVV10 differs by 4% on 22 barriers (of 74 meV per formula unit on average).", "In undoped crystals, on 24 barriers (of 106 meV per formula unit on average), the differences from the RPA are 5% for r²SCAN+rVV10, 7% for r²SCAN, 5% for PBEsol, 9% for LDA and 12% for HSE06.", "The free path is searched twice, the second time harder, and the lower sound one is kept. ", "Our DFT code warns that the Berry phases' mesh is coarse, but 2×2×4 k-points changed 15 polarisations by 0.3% at most.", "Another quasi-random arrangement of the dopants changed 48 uniform barriers by 11% on average, and 37 meV per formula unit at most."], "doubts": ["Some of these results are doubtful; see the notes after them."], "starting_state": {"r²SCAN+rVV10": {"a_b_c_A": [5.287, 5.077, 5.107], "angles_deg": [91.4, 91.4, 91.3], "volume_per_cation_site_A3": 34.24, "by_element": {"Y": {"coordination": 6.3, "bond_A": 2.271, "bader_charge_e": 2.24}, "Hf": {"coordination": 6.6, "bond_A": 2.138, "bader_charge_e": 2.73}, "O": {"coordination": 3.3, "bond_A": 2.143, "bader_charge_e": -1.37}}, "mean_anion_shifts_from_fluorite_A": {"tetragonal_along_a": 0.351, "polar_along_c": 0.249, "antipolar_along_c": 0.254}, "mean_stress_in_the_plane_GPa": 6.6}, "gap_eV": {"r²SCAN+rVV10": 3.91, "HSE06": 5.03}}, "uniform_reversal": {"by the tetragonal structure": {"motion": "The threefold oxygens go back through their fluorite sites, and the same layers end polar.", "barrier_meV_per_formula_unit": {"r²SCAN+rVV10": 47.0, "r²SCAN": 45.3, "PBEsol": 42.9, "LDA": 43.3, "HSE06": 46.7}, "polarisation_uC_per_cm2": {"r²SCAN+rVV10": 43.8, "r²SCAN": 41.6, "PBEsol": 44.4, "LDA": 46.9}, "steepest_slope_as_a_field_there_and_back_MV_per_cm": {"r²SCAN+rVV10": [11.4, 10.0], "r²SCAN": [13.7, 9.9], "PBEsol": [11.6, 9.7], "LDA": [11.6, 9.8]}, "reversed_state's_energy_meV_per_formula_unit": {"r²SCAN+rVV10": 14.2, "r²SCAN": 14.0, "PBEsol": 12.5, "LDA": 12.7}, "r²SCAN+rVV10": {"tetragonal_minimum": "a distorted one, in which only 30% of the Hf and Zr that could have eight bonds keep them", "polarisation_normal_to_the_film_uC_per_cm2": 24.9, "anions'_mean_travel_against_the_cations_A": 0.492, "effective_charge_of_an_anion_over_that_travel_e": -1.93, "images": {"charge_switched_uC_per_cm2": [0.0, 8.0, 17.9, 29.6, 37.4, 45.0, 52.2, 55.0, 59.4, 64.8, 73.2, 81.1, 87.7], "energy_meV_per_formula_unit": [0.0, 12.5, 31.4, 36.8, 35.3, 30.9, 27.1, 32.5, 42.3, 46.8, 38.9, 22.2, 14.2], "largest_force_left_eV_per_A": 0.06}}, "top": {"r²SCAN+rVV10": {"a_b_c_A": [5.249, 5.099, 5.086], "angles_deg": [91.4, 92.1, 91.5], "volume_per_cation_site_A3": 33.99, "by_element": {"Y": {"coordination": 6.6, "bond_A": 2.266, "bader_charge_e": 2.25}, "Hf": {"coordination": 6.2, "bond_A": 2.124, "bader_charge_e": 2.73}, "O": {"coordination": 3.2, "bond_A": 2.132, "bader_charge_e": -1.37}}, "mean_anion_shifts_from_fluorite_A": {"tetragonal_along_a": 0.307, "polar_along_c": -0.109, "antipolar_along_c": -0.084}, "mean_stress_in_the_plane_GPa": 3.3}, "gap_eV": {"r²SCAN+rVV10": 4.25, "HSE06": 5.37}}}, "with the layers changing roles": {"motion": "The spacer layers turn polar as the polar ones turn into spacers. Halfway is the Pbcn structure, or the tetragonal one where the antipolar shift vanishes.", "barrier_meV_per_formula_unit": {"r²SCAN+rVV10": 72.7, "r²SCAN": 48.4, "PBEsol": 71.1, "HSE06": 43.2}, "HSE06_along_the_band": {"about": "The r²SCAN+rVV10 top is image 7, where the start is 0. HSE06 was run on each inner image whose r²SCAN+rVV10 energy over the start is positive and exceeds 80% of HSE06's at that top, and its highest counts as its top. Its own path wasn't relaxed.", "energy_by_image_meV_per_formula_unit": {"2": 19.7, "3": 32.8, "4": 35.9, "5": 34.3, "6": 35.3, "7": 40.3, "8": 43.2, "9": 39.9, "10": 27.6}}, "another_way": "In r²SCAN+rVV10 this band keeps an antipolar shift halfway, as the Pbcn structure does. A second band to the same state, begun by the tetragonal structure, has a barrier of 42.4 meV per formula unit. So this route's other values aren't for the lowest way to that state. It's also under the other routes' barriers to reversal.", "polarisation_uC_per_cm2": {"r²SCAN+rVV10": 42.7, "r²SCAN": 40.3, "PBEsol": 43.1, "LDA": 45.8}, "steepest_slope_as_a_field_there_and_back_MV_per_cm": {"r²SCAN+rVV10": [15.4, 13.4], "r²SCAN": [11.9, 10.5], "PBEsol": [16.0, 12.9]}, "reversed_state's_energy_meV_per_formula_unit": {"r²SCAN+rVV10": 10.1, "r²SCAN": 8.0, "PBEsol": 9.3, "LDA": 12.0}, "no_field": "In LDA the band takes another way, or is too irregular for one.", "antipolar_shift_near_halfway_A": {"r²SCAN+rVV10": 0.31, "r²SCAN": 0.33, "PBEsol": 0.31, "LDA": 0.08}, "r²SCAN+rVV10": {"anions'_mean_travel_against_the_cations_A": 0.48, "effective_charge_of_an_anion_over_that_travel_e": -1.93, "images": {"charge_switched_uC_per_cm2": [0.0, 7.0, 14.4, 21.9, 29.0, 35.2, 41.7, 48.6, 55.2, 62.7, 70.9, 78.7, 85.4], "energy_meV_per_formula_unit": [0.0, 9.3, 32.4, 53.9, 65.2, 69.1, 71.4, 72.7, 70.3, 60.1, 40.6, 19.1, 10.1], "largest_force_left_eV_per_A": 0.03}}, "top": {"r²SCAN+rVV10": {"a_b_c_A": [5.468, 5.039, 5.171], "angles_deg": [91.1, 88.7, 89.7], "volume_per_cation_site_A3": 35.6, "by_element": {"Y": {"coordination": 5.8, "bond_A": 2.249, "bader_charge_e": 2.25}, "Hf": {"coordination": 5.7, "bond_A": 2.088, "bader_charge_e": 2.73}, "O": {"coordination": 2.9, "bond_A": 2.096, "bader_charge_e": -1.37}}, "mean_anion_shifts_from_fluorite_A": {"tetragonal_along_a": 0.455, "polar_along_c": -0.026, "antipolar_along_c": 0.296}, "mean_stress_in_the_plane_GPa": 2.0}, "gap_eV": {"r²SCAN+rVV10": 4.02, "HSE06": 5.14}}}, "across the cation planes": {"motion": "The threefold oxygens go on through a plane of cations, by the Pbcm structure. That moves charge the opposite way to the other two routes.", "barrier_meV_per_formula_unit": {"r²SCAN+rVV10": 175.6, "r²SCAN": 186.4, "PBEsol": 174.3, "LDA": 174.8, "HSE06": 202.0}, "polarisation_uC_per_cm2": {"r²SCAN+rVV10": 70.5, "r²SCAN": 72.1, "PBEsol": 70.2, "LDA": 69.9}, "steepest_slope_as_a_field_there_and_back_MV_per_cm": {"r²SCAN+rVV10": [20.1, 18.9], "r²SCAN": [20.3, 19.4], "PBEsol": [20.2, 19.1], "LDA": [21.4, 20.0]}, "reversed_state's_energy_meV_per_formula_unit": {"r²SCAN+rVV10": -2.3, "r²SCAN": -2.2, "PBEsol": -2.9, "LDA": -3.1}, "r²SCAN+rVV10": {"polarisation_normal_to_the_film_uC_per_cm2": 40.1, "anions'_mean_travel_against_the_cations_A": 0.754, "effective_charge_of_an_anion_over_that_travel_e": -2.03, "images": {"charge_switched_uC_per_cm2": [0.0, 8.0, 18.3, 31.9, 49.1, 68.4, 88.6, 106.7, 121.5, 132.8, 141.1], "energy_meV_per_formula_unit": [0.0, 9.8, 45.6, 102.2, 154.3, 175.2, 154.6, 105.7, 48.8, 9.1, -2.3], "largest_force_left_eV_per_A": 0.06}}, "top": {"r²SCAN+rVV10": {"a_b_c_A": [5.331, 5.021, 5.043], "angles_deg": [92.8, 91.6, 91.5], "volume_per_cation_site_A3": 33.67, "by_element": {"Y": {"coordination": 6.0, "bond_A": 2.276, "bader_charge_e": 2.24}, "Hf": {"coordination": 6.1, "bond_A": 2.123, "bader_charge_e": 2.71}, "O": {"coordination": 3.1, "bond_A": 2.118, "bader_charge_e": -1.36}}, "mean_anion_shifts_from_fluorite_A": {"tetragonal_along_a": 0.345, "polar_along_c": 0.607, "antipolar_along_c": 0.605}, "mean_stress_in_the_plane_GPa": 7.4}, "gap_eV": {"r²SCAN+rVV10": 3.9, "HSE06": 4.93}}}}, "easiest_uniform_route": {"r²SCAN+rVV10": "with the layers changing roles", "note": "r²SCAN+rVV10 counts the second band with the layers changing roles. The other methods have only the first bands."}, "lowest_free_path_found": {"search": "PET-MAD relaxed 14 paths, towards 3 reversed states. The one that was kept, by its r²SCAN+rVV10 top, began as the route with the layers changing roles, taken as a moving front. It has 1 high summit in PET-MAD, of which r²SCAN+rVV10 refined 1. No path began from the second, lower band with the layers changing roles, which might have led to a lower one.", "barrier_meV_per_formula_unit": {"r²SCAN+rVV10": 27.6, "HSE06": 25.4}, "r²SCAN+rVV10": {"barrier_eV_per_cell": 0.88, "barrier_over_the_lowest_uniform_one": 0.65, "rows_of_oxygen_at_the_top": {"under a fifth of the way": 6, "on their way": 7, "over four fifths of the way": 3}}, "top": {"r²SCAN+rVV10": {"a_b_c_A": [5.229, 5.096, 5.108], "angles_deg": [91.2, 92.1, 91.8], "volume_per_cation_site_A3": 33.98, "by_element": {"Y": {"coordination": 6.9, "bond_A": 2.291, "bader_charge_e": 2.25}, "Hf": {"coordination": 6.3, "bond_A": 2.122, "bader_charge_e": 2.73}, "O": {"coordination": 3.2, "bond_A": 2.131, "bader_charge_e": -1.37}}, "mean_anion_shifts_from_fluorite_A": {"tetragonal_along_a": 0.306, "polar_along_c": 0.075, "antipolar_along_c": 0.092}, "mean_stress_in_the_plane_GPa": 2.0}, "gap_eV": {"r²SCAN+rVV10": 4.38, "HSE06": 5.5}}}, "changes": {"from": "HfO2 with Y on 6.25% of the cation sites and compensating vacancies on 1.56% of the O sites, as a (111) film at 0% biaxial strain", "the barrier to uniform reversal by the tetragonal structure, in meV per formula unit": {"r²SCAN+rVV10": -21.9, "r²SCAN": -23.9, "PBEsol": -20.9, "LDA": -17.6, "HSE06": -18.2, "methods_agree_on_the_sign": "yes"}, "the barrier to uniform reversal with the layers changing roles, in meV per formula unit": "Not compared, as the two cases' bands pass by different structures halfway.", "the barrier to uniform reversal across the cation planes, in meV per formula unit": {"r²SCAN+rVV10": 10.5, "r²SCAN": 10.2, "PBEsol": 9.2, "LDA": 10.8, "HSE06": 10.6, "methods_agree_on_the_sign": "yes"}, "the barrier on the lowest free path found, in meV per formula unit": {"methods_agree_on_the_sign": "yes among these, but there is no value in r²SCAN, PBEsol and LDA", "note": "The two paths lead to different reversed states, by different routes, which the methods can rank differently."}, "the polarisation that reverses by the tetragonal structure, in μC/cm²": {"r²SCAN+rVV10": -5.2, "r²SCAN": -5.8, "PBEsol": -5.2, "LDA": -4.8, "methods_agree_on_the_sign": "yes"}, "the polarisation that reverses across the cation planes, in μC/cm²": {"r²SCAN+rVV10": 3.0, "r²SCAN": 3.6, "PBEsol": 3.1, "LDA": 2.9, "methods_agree_on_the_sign": "yes"}}, "r²SCAN+rVV10_structure_at_the_top_by_the_tetragonal_structure": {"cell_A": [[10.497, -0.075, -0.179], [-0.202, 10.195, -0.179], [-0.202, -0.075, 10.169]], "fractional_positions": {"Y": "0.9908 0.0051 0.0246; 0.2530 0.5054 0.2815", "Hf": "0.9961 0.0005 0.5255; 0.0185 0.2431 0.2766; 0.0004 0.2554 0.7724; 0.9893 0.5076 0.0269; 0.9930 0.4955 0.5218; 0.0135 0.7457 0.2754; 0.0056 0.7443 0.7723; 0.2533 0.9962 0.2737; 0.2587 0.9929 0.7658; 0.2299 0.2389 0.0091; 0.2440 0.2399 0.5301; 0.2561 0.5067 0.7820; 0.2350 0.7484 0.0277; 0.2412 0.7349 0.5294; 0.4867 0.0176 0.0281; 0.4926 0.0065 0.5259; 0.5137 0.2469 0.2852; 0.4924 0.2616 0.7846; 0.5095 0.5209 0.0203; 0.4973 0.5094 0.5273; 0.5153 0.7504 0.2724; 0.5079 0.7613 0.7691; 0.7558 0.0028 0.2692; 0.7583 0.9923 0.7599; 0.7444 0.2422 0.0174; 0.7472 0.2329 0.5252; 0.7484 0.4944 0.2698; 0.7488 0.4939 0.7676; 0.7492 0.7508 0.0132; 0.7490 0.7364 0.5150", "O": "0.1482 0.1252 0.1521; 0.1058 0.1051 0.3948; 0.1488 0.1093 0.6440; 0.1010 0.1308 0.8925; 0.1027 0.3679 0.1291; 0.1619 0.3502 0.3891; 0.0847 0.3528 0.6233; 0.1516 0.3703 0.8764; 0.1405 0.6231 0.1470; 0.1039 0.6144 0.4049; 0.1460 0.6091 0.6537; 0.0991 0.6206 0.9003; 0.0980 0.8635 0.1403; 0.1761 0.8513 0.3800; 0.0920 0.8558 0.6267; 0.1621 0.8613 0.8762; 0.3910 0.1657 0.1421; 0.3558 0.1308 0.4034; 0.3989 0.1275 0.6540; 0.3438 0.1286 0.8956; 0.4148 0.3851 0.3837; 0.3412 0.3747 0.6554; 0.3929 0.3803 0.9214; 0.3974 0.6223 0.1481; 0.3669 0.6451 0.4101; 0.3958 0.6234 0.6555; 0.3537 0.6392 0.9023; 0.3340 0.9058 0.1131; 0.4243 0.9007 0.3591; 0.3463 0.8818 0.6226; 0.4173 0.8995 0.8680; 0.6413 0.1263 0.1486; 0.6083 0.1095 0.3975; 0.6466 0.1142 0.6451; 0.5906 0.1348 0.9017; 0.5731 0.3848 0.1517; 0.6695 0.3549 0.3867; 0.5882 0.3675 0.6420; 0.6465 0.3797 0.8935; 0.6536 0.6291 0.1423; 0.6055 0.6088 0.3914; 0.6496 0.6170 0.6403; 0.6021 0.6287 0.8883; 0.5801 0.8685 0.1225; 0.6738 0.8518 0.3685; 0.5932 0.8610 0.6202; 0.6612 0.8686 0.8728; 0.8867 0.1528 0.1464; 0.8582 0.1302 0.3981; 0.8975 0.1275 0.6441; 0.8414 0.1317 0.8874; 0.8294 0.4037 0.1166; 0.9147 0.3885 0.3666; 0.8412 0.3814 0.6310; 0.9014 0.3823 0.8810; 0.9004 0.6490 0.1316; 0.8544 0.6306 0.3847; 0.8974 0.6300 0.6346; 0.8497 0.6267 0.8866; 0.8300 0.8969 0.1246; 0.9212 0.8895 0.3704; 0.8429 0.8854 0.6171; 0.9031 0.8754 0.8683"}}, "notes_on_the_results": {"doubts": ["In LDA the band with the layers changing roles settled on another way than in r²SCAN+rVV10, so its top (39.1 meV per formula unit) isn't counted as this route's barrier.", "r²SCAN+rVV10 found no saddle near the free path's top, which was only relaxed across PET-MAD's path, and wasn't relaxed in other functionals.", "The free path's top lies at 1.54 eV a cell in PET-MAD and 0.88 in r²SCAN+rVV10, where an atom has moved 0.66 Å from the path. So the search is a poor guide here, and it wasn't tested that this saddle still joins the two states."]}, "run_times": ["tighter r²SCAN+rVV10 relaxations of the phases in our DFT code, 6 runs (95 atoms): 67 to 303 s each on 8 vCPUs (AMD EPYC 9755, Intel Xeon, Intel Xeon Platinum 8488C).", "one route's r²SCAN+rVV10 relaxations and elastic bands in our DFT code, with starts and steps from PET-MAD, 5 runs (95 atoms): 712 to 1,280 s each on 8 vCPUs (AMD EPYC 9755).", "a search for paths with PET-MAD, and its r²SCAN+rVV10 saddles in our DFT code, 2 runs (95 atoms): 1,140 to 1,954 s each on 16 vCPUs (Intel Xeon 6975P-C).", "r²SCAN+rVV10 single points in our DFT code, with a search for lower electronic states and Bader charges (95 atoms): 2,211 s on 8 vCPUs (AMD EPYC 9755).", "the phases, bands and saddle relaxed again in r²SCAN, in our DFT code, with steps from PET-MAD (95 atoms): 2,224 s on 8 vCPUs (Intel Xeon 6975P-C).", "tighter r²SCAN relaxations of the phases in our DFT code (95 atoms): 358 s on 8 vCPUs (AMD EPYC 9755).", "r²SCAN single points in our DFT code, with a search for lower electronic states (95 atoms): 790 s on 8 vCPUs (AMD EPYC 9755).", "the phases, bands and saddle relaxed again in PBEsol, in our DFT code, with steps from PET-MAD (95 atoms): 1,716 s on 8 vCPUs (AMD EPYC 9755).", "tighter PBEsol relaxations of the phases in our DFT code (95 atoms): 253 s on 8 vCPUs (AMD EPYC 9755).", "PBEsol single points in our DFT code, with a search for lower electronic states (95 atoms): 247 s on 8 vCPUs (AMD EPYC 9755).", "the phases, bands and saddle relaxed again in LDA, in our DFT code, with steps from PET-MAD (95 atoms): 2,090 s on 8 vCPUs (AMD EPYC 9755).", "tighter LDA relaxations of the phases in our DFT code (95 atoms): 213 s on 8 vCPUs (AMD EPYC 9755).", "LDA single points in our DFT code, with a search for lower electronic states (95 atoms): 247 s on 8 vCPUs (AMD EPYC 9755).", "HSE06 single points in our DFT code, with a search for lower electronic states, 2 runs (95 atoms): 79 to 81 s each on one H100.", "r²SCAN+rVV10 single points in our DFT code, with a search for lower electronic states and Berry phases (95 atoms): 2,622 s on 8 vCPUs (AMD EPYC 9755).", "r²SCAN single points in our DFT code, with a search for lower electronic states and Berry phases (95 atoms): 2,961 s on 8 vCPUs (AMD EPYC 9755).", "PBEsol single points in our DFT code, with a search for lower electronic states and Berry phases (95 atoms): 778 s on 8 vCPUs (AMD EPYC 9755).", "LDA single points in our DFT code, with a search for lower electronic states and Berry phases (95 atoms): 633 s on 8 vCPUs (AMD EPYC 9755).", "r²SCAN+rVV10 single points in our DFT code, with a search for lower electronic states (95 atoms): 267 s on 8 vCPUs (AMD EPYC 9755)."]}